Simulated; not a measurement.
{"property": "segregation of a dopant, solute or vacancy to a planar fault", "host": "Au", "host_structure": "fcc", "fault": "intrinsic stacking fault on (1 1 1)", "guest": "Pt on a site of Au", "series": ["Guests on sites of Au at the intrinsic stacking fault on (1 1 1) in fcc Au"], "definition": "A segregation energy is that of the cell with the guest at a site, less that with it at the reference, 13.1 Å from the fault's middle. A negative one means that the fault binds the guest.", "method": "r²SCAN in VASP 6.6.1, with plane waves and PAW, in a fixed periodic cell of 132 sites, in which the faults lie 26 Å apart and the guest 10.1 Å from its images. The learned potential PET-MAD, which knows no charge, relaxed 15 starts, with the guest or its neighbours pushed off each site. r²SCAN relaxed every atom, from each ideal site, with no shake to break a start's symmetry. It took the PAW files Au and Pt, and our own optimiser moved the atoms. Any Bader charges are critic2's, on VASP's grid, and any moments are within the PAW spheres. The plane waves had a cutoff of 350 eV, with Gaussian smearing of 0.2 eV, and energies are taken to zero width. It was relaxed on 4×4×1 k-points, and its energy is on 6×6×2. Each final structure was run with and without spin, on the coarser mesh, and the lower state kept. PBEsol and RPBE repeated the main sites as single points on r²SCAN's structures, at 350 and 350 eV. The structures were scaled by 0.989 for PBEsol and 1.017 for RPBE, which brings the pure host to that functional's own volume. There is no spin–orbit coupling, and no vibration or temperature. Neighbours are listed out to 3.56 Å, or to 1.22 times the nearest one's distance if that is more. The clean fault's and the perfect crystal's values are from smaller cells, with their own meshes and cutoffs.", "known_errors": "No segregation energy has been checked directly. The changes that they imply in an intrinsic fault's energy missed their check against four measured alloys of Cu and Ag, with 5 to 10% of solute: all fell, as measured, but the median error was 75% (8 mJ/m²), and the three of Cu fell too far. Wider or longer cells, or denser k-meshes, moved the energies of ten substitutional solutes in nonmagnetic elemental metals by 0.005 eV (5%) on average, and at most by 0.02. Larger cells weren't tried in compounds. A search with three times the starts and no symmetry changed one of 13 cases drawn at random, none of them an interstitial, by over 0.01 eV. That was Ni in TiN, by 0.06, which can leave its site in several directions. A metal's expansion is an estimate, corrected by the finer mesh's stress and a guessed stiffness, and can differ by 0.05 Å from its relaxed structure's. Any checks and tests that are quoted were made in another program, our DFT code, on like cells. On six nonmagnetic solutes in metals, the two programs' segregation energies differed on average by 0.005 eV (6%) in r²SCAN, and 0.006 (9%) in PBEsol and RPBE.", "segregation_energy_on_the_site_nearest_the_fault's_middle_eV": {"r2SCAN": 0.059, "PBEsol": 0.062, "RPBE": 0.05}, "agreement": "The methods agree on the sign. They span 0.012, or 21% of their mean size.", "lowest_site_near_the_fault": {"height_ang": -5.98, "segregation_energy_eV": {"r2SCAN": 0.005, "PBEsol": 0.007, "RPBE": 0.003}}, "sites": [{"height_ang": -1.2, "segregation_energy_eV": {"r2SCAN": 0.059, "PBEsol": 0.062, "RPBE": 0.05}, "r2SCAN": {"without_the_guest": {"stacking": "hexagonal", "neighbours_ang": "6 Au at 2.918, 3 Au at 2.926, 3 Au at 2.936"}, "neighbours_ang": "9 Au at 2.894, 3 Au at 2.918", "move_off_the_site_ang": 0.01, "bader_charge_e": -0.1, "segregation_on_the_coarser_mesh_eV": 0.049}}, {"height_ang": -3.59, "segregation_energy_eV": {"r2SCAN": 0.025, "PBEsol": 0.028, "RPBE": 0.021}, "r2SCAN": {"without_the_guest": {"stacking": "cubic", "neighbours_ang": "9 Au at 2.918, 3 Au at 2.926"}, "neighbours_ang": "3 Au at 2.884, 6 Au at 2.897, 3 Au at 2.903", "move_off_the_site_ang": 0.01, "bader_charge_e": -0.1, "segregation_on_the_coarser_mesh_eV": 0.022}}, {"height_ang": -5.98, "segregation_energy_eV": {"r2SCAN": 0.005, "PBEsol": 0.007, "RPBE": 0.003}, "r2SCAN": {"without_the_guest": {"stacking": "cubic", "neighbours_ang": "12 Au at 2.918"}, "neighbours_ang": "6 Au at 2.889, 6 Au at 2.897", "move_off_the_site_ang": 0.0, "bader_charge_e": -0.1, "segregation_on_the_coarser_mesh_eV": 0.007}}, {"height_ang": -10.74, "segregation_energy_eV": {"r2SCAN": 0.0}, "r2SCAN": {"without_the_guest": {"stacking": "cubic", "neighbours_ang": "12 Au at 2.918"}, "neighbours_ang": "6 Au at 2.892, 6 Au at 2.898", "move_off_the_site_ang": 0.0, "bader_charge_e": -0.1, "segregation_on_the_coarser_mesh_eV": 0.001}}, {"height_ang": -13.13, "role": "the reference", "stands_at_eV": 0.0, "r2SCAN": {"without_the_guest": {"stacking": "cubic", "neighbours_ang": "12 Au at 2.918"}, "neighbours_ang": "6 Au at 2.890, 6 Au at 2.898", "move_off_the_site_ang": 0.0, "bader_charge_e": -0.1}}], "change_in_the_fault's_energy_for_each_percent_of_those_sites_mJ_per_m2": {"about": "It's an estimate for dilute guests spread at random, with no segregation. One part sums the energies on the 6 atomic planes of Au nearest the fault, and is uncertain by about 0.7, from the reference alone. The other is from the fault's own stress, as each per cent changes the lattice by −0.048%, taken as alike along all axes.", "r2SCAN": 3.1, "its_parts": {"from_the_sites": 3.9, "from_the_lattice": -0.8}}, "relaxation_volume_at_the_reference_from_the_cell's_pressure_r2SCAN_ang3": -2.6, "clean_fault_r2SCAN": {"energy_mJ_per_m2": 30.9, "expansion_along_the_normal_ang": 0.04, "volume_for_each_site_ang3": 17.6}, "perfect_crystal_r2SCAN": {"space_group": "Fm-3m (225)", "unstrained_cell_to_which_the_indices_refer": {"a_ang": 4.127, "b_ang": 4.127, "c_ang": 4.127, "alpha": 90.0, "beta": 90.0, "gamma": 90.0}, "bulk_modulus_at_fixed_shape_and_sites_GPa": 155}, "structures_r2SCAN": {"about": "The atoms are those nearest the guest, in Å from it, with z along the fault's normal.", "cell_ang": [[8.754, -5.054, 0.0], [0.0, 10.108, 0.0], [0.0, 0.0, 26.255]], "at_a_height_of_-1.2_ang": ["Pt 0.000 0.000 0.000", "Au 1.442 2.510 0.011", "Au 2.894 -0.006 0.011", "Au -1.453 -2.503 0.011", "Au 1.453 -2.503 0.011", "Au -2.894 -0.006 0.011", "Au -1.442 2.510 0.011", "Au 1.447 0.836 -2.364", "Au 0.000 -1.671 -2.364", "Au -1.447 0.836 -2.364", "Au 1.442 0.833 2.396", "Au 0.000 -1.666 2.396", "Au -1.442 0.833 2.396", "Au -2.934 -1.694 -2.386", "Au 2.934 -1.694 -2.386", "Au 0.000 3.388 -2.386", "Au -2.937 -1.696 2.420", "Au 2.937 -1.696 2.420", "Au 0.000 3.392 2.420", "Au 0.000 0.000 4.805", "Au 2.906 3.367 -2.373", "Au 4.369 0.833 -2.373", "Au -1.463 -4.200 -2.373", "Au 1.463 -4.200 -2.373", "Au -4.369 0.833 -2.373", "Au -2.906 3.367 -2.373", "Au -1.461 -0.843 -4.755", "Au 0.000 1.687 -4.755", "Au 1.461 -0.843 -4.755", "Au 4.372 2.524 0.011"], "at_the_reference": ["Pt 0.000 0.000 0.000", "Au 1.446 0.835 -2.359", "Au -1.446 -0.835 2.359", "Au 1.446 -0.835 2.359", "Au 0.000 -1.670 -2.359", "Au 0.000 1.670 2.359", "Au -1.446 0.835 -2.359", "Au 1.449 2.510 0.000", "Au 2.898 0.000 0.000", "Au -1.449 -2.510 0.000", "Au 1.449 -2.510 0.000", "Au -2.898 0.000 0.000", "Au -1.449 2.510 0.000", "Au 2.932 1.693 2.386", "Au -2.932 -1.693 -2.386", "Au 0.000 -3.385 2.386", "Au 2.932 -1.693 -2.386", "Au -2.932 1.693 2.386", "Au 0.000 3.385 -2.386", "Au 1.460 0.843 4.753", "Au -1.460 -0.843 -4.753", "Au 0.000 -1.686 4.753", "Au 1.460 -0.843 -4.753", "Au -1.460 0.843 4.753", "Au 0.000 1.686 -4.753", "Au -4.370 -0.834 2.376", "Au 2.908 3.367 -2.376", "Au -2.908 -3.367 2.376", "Au 4.370 0.834 -2.376", "Au -1.462 -4.202 -2.376"]}, "run_times": ["r²SCAN relaxation of the perfect crystal, in VASP (1 atoms): 424 s on 16 vCPUs (AMD EPYC).", "r²SCAN relaxation of a fault, with single points of it and of the perfect crystal, in VASP (11 atoms): 1,993 s on 32 vCPUs (AMD EPYC).", "a search of a guest's sites and forms on the learned potential PET-MAD (132 atoms): 52 s on 16 vCPUs (AMD EPYC).", "r²SCAN runs of the wide cell without a guest, in VASP, 2 runs (132 atoms): 3,108 to 7,513 s each on 32 vCPUs (AMD EPYC, Intel Xeon).", "r²SCAN relaxation and single point of a guest at one site, in VASP, 5 runs (132 atoms): 5,615 to 8,126 s each on 32 vCPUs (AMD EPYC).", "PBEsol search for the perfect crystal's volume, in VASP (1 atoms): 59 s on 16 vCPUs (Intel Xeon).", "PBEsol single points on r²SCAN's structures, in VASP, 4 runs (132 atoms): 2,542 to 3,203 s each on 32 vCPUs (AMD EPYC).", "RPBE search for the perfect crystal's volume, in VASP (1 atoms): 77 s on 16 vCPUs (Intel Xeon).", "RPBE single points on r²SCAN's structures, in VASP, 4 runs (132 atoms): 3,131 to 4,340 s each on 32 vCPUs (AMD EPYC)."]}